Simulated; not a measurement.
{"formula": "Sc5NiPt4", "space_group": "P4/mmm", "property": "Bader charges", "method": {"name": "r²SCAN, with Bader's analysis of the density", "program": "our DFT code", "known_error": "In our tests on over 100 crystals, our DFT code's and VASP's mean charges of an element differed by 0.01 e in the median, and by about 0.3 e at most, in perchlorates, where our DFT code's match a calculation with all the electrons."}, "notes": ["Sites are numbered by element in the order of the structure's list, and are given only where an element's atoms differ by 0.05 e or more.", "A Bader charge is not an oxidation state: in a salt it's usually smaller, and in an alloy it also counts how the atoms share the space.", "Our own script averages the atoms' charges, and gives any maximum of the density on a bond between two like atoms of a non-metal or metalloid to those atoms.", "Electrons between the atoms, as in an electride, count as an atom's unless the density has a maximum there.", "The values leave out spin–orbit coupling."], "structure": {"cell": {"a": 3.265, "c": 16.247}, "sites": [["Sc", "1a", 0, 0, 0], ["Sc", "2g", 0, 0, 0.2035], ["Sc", "2g", 0, 0, 0.4055], ["Ni", "1d", 0.5, 0.5, 0.5], ["Pt", "2h", 0.5, 0.5, 0.102], ["Pt", "2h", 0.5, 0.5, 0.3049]], "relaxed_in": "r²SCAN", "starting_structure": "a calculated one from the Alexandria database"}, "values": {"mean_charges_e": {"Sc": 1.64, "Ni": -1.41, "Pt": -1.7}, "charges_of_unlike_sites_e": {"Sc1": 1.68, "Sc2": 1.68, "Sc3": 1.59}, "mean_basin_volumes_Å3": {"Sc": 10.2, "Ni": 20.8, "Pt": 25.3}}, "ground_state": {"method": "r²SCAN", "program": "our DFT code", "energy_above_hull_meV_per_atom": 18, "magnetic_order": "none"}, "run_times": {"this_property": ["Our DFT code, r²SCAN single point with Bader charges (10 atoms, 484 k-points): 30 s on 4 vCPUs (AMD EPYC)."]}}